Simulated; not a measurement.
{"title": "Electromigration barriers: the Mo vacancy on Mo(321)", "crystal": {"formula": "Mo", "structure": "bcc", "space group": "Im-3m (229)", "r²SCAN conventional cell's edges in Å, and its angles": [3.151, 3.151, 3.151, 90.0, 90.0, 90.0]}, "face": "An ideal cut, bare and relaxed, with no search for a reconstruction.", "method": "Plane-wave PAW DFT, in a periodic slab of 72 atoms, 9.1 Å thick, with its lowest layers held, about 15 Å of vacuum and a dipole correction, at the perfect crystal's lattice at 0 K, with no spin–orbit coupling or zero-point energy. The learned potential PET-MAD proposed the starting structures, and gives none of the values. Structures and vibrations are r²SCAN's, without spin, with 0.25 eV of Gaussian smearing and k-points about 0.24 Å⁻¹ apart. Energies are single points on an interpolated mesh that is twice as fine, extrapolated from 0.15 eV of smearing to none, each with a search for lower electronic and magnetic states at 0.30 Å⁻¹. PBEsol and RPBE take those structures, scaled to their own volumes of the crystal. The smooth cutoff's middle is 450 eV in r²SCAN and 360 eV in the others.", "lab_check": "This method missed its lab check. The main method differed from 11 measured barriers of a metal's own adatom, on faces of Al, Cu, Ir, Rh and W, by 22% on average (9 too high), and gave no value for 1 more. Our limit for passing is 20%. Vacancies, formation energies and compounds' faces are unchecked.", "our_tests": "In r²SCAN, on pure metals, larger slabs moved 47 defects' easiest barriers on average by 5% of their mean size (0.29 eV at most, and 8 by over 10%), their formation energies by 10% (0.22 eV, and 22), and 39 activation energies by 4% (0.28 eV, and 7). Denser k-points moved barriers and activation energies by under 1% on average, and δD's prefactor by up to twofold. Compounds' faces weren't tested so. A search can miss a lower form or route. ", "about": "As this defect travels it carries 1 Mo atom the other way. A migration barrier is the highest saddle of the lowest route found on which the defect advances without end, over the lowest form that has the same atoms, which needn't lie on that route. How much it carries depends on its number too, so the activation energy adds its formation energy, with atoms taken from or given to the bulk. δD is its number per area in equilibrium, with its vibrations' entropy, times its diffusion coefficient and an atom's volume, on a terrace with no steps or thermal expansion. Neither δD nor the activation energy is given where it forms for under 0.15 eV in this slab, since a face with so cheap a defect wouldn't stay as it was cut. Rates are from classical harmonic transition-state theory, with the forms in equilibrium with each other, and are poor for barriers under about 0.15 eV. All methods use r²SCAN's vibrations of all the free atoms, in which any mode under 0.8 THz counts as that, but for a saddle's unstable one. Diffusion is that of a walk on the listed hops. A hop with no prefactor of its own takes that of r²SCAN's limiting one, and a form with no vibrations of its own takes the entropy of r²SCAN's lowest. The walk's count of parallel paths can be threefold off. The temperatures stand for a working chip, an accelerated test and the hottest step in making its wiring, at zero pressure. The current's force isn't calculated here. Lengths are in Å, volumes in Å³, charges in e and moments in μB. Bader charges are rough, and are left out where the program found their basins unstable.", "search": {"about": "The potential tried hops of near atoms into an empty site, and of two in a chain where one alone fell back. The defect had to stay within about 5 Å across, with at most three further misplaced atoms or empty sites, and no deeper than 1.6 Å. That width left out its displaced neighbours. A second search, from another seed, went on from the first. It sought no saddle over 7 eV. r²SCAN screened the likely hops by single points, and refined the lowest routes by climbing-image elastic bands.", "on the potential": {"forms": 3, "elastic bands": 72}, "in r²SCAN": {"single points": 14, "relaxations": 3, "elastic bands": 4}}, "formation energy of its lowest form, eV": {"r²SCAN": 0.56, "PBEsol": 0.56, "RPBE": 0.5, "spread": "0.06 eV, or 11% of their mean size"}, "supercell": [[9.0955, -6.8065, 0.0], [7.2764, 6.8065, 0.0], [0.0, 0.0, 24.0]], "top layers of the clean face, in r²SCAN": {"Mo": {"mean Bader charge": -0.06}}, "forms, with energies over each method's lowest": [{"form": 1, "energy, eV": {"r²SCAN": 0.0, "PBEsol": 0.0, "RPBE": 0.0}, "in r²SCAN": {"parts": [{"part": "Mo vacancy", "site's depth under the top": 0.0, "neighbours": {"Mo": "1 at 2.45, 1 at 2.68, 1 at 2.72, 1 at 2.79, 1 at 2.82, 1 at 2.97, 1 at 3.03, 1 at 3.11"}, "neighbours in the perfect cell": {"Mo": "1 at 2.49, 1 at 2.63, 1 at 2.67, 2 at 2.73, 1 at 3.01, 1 at 3.03, 1 at 3.11"}}], "structure": {"elements, in order": "Mo71", "positions": [[0.9096, 0.4862, 6.5], [9.0955, -3.8894, 7.3421], [10.9146, -1.4586, 8.1842], [1.8191, 0.9724, 9.0262], [10.0051, -3.4033, 9.8683], [3.6383, 0.4862, 6.5], [11.8242, -3.8894, 7.3421], [13.6433, -1.4586, 8.1842], [4.5478, 0.9724, 9.0262], [3.6383, 3.4032, 9.8683], [6.3669, 0.4862, 6.5], [5.4573, 2.9171, 7.3421], [7.2764, 5.3479, 8.1842], [7.2764, 0.9724, 9.0262], [6.3669, 3.4032, 9.8683], [9.0956, 0.4862, 6.5], [8.186, 2.9171, 7.3421], [2.7287, -1.4586, 8.1842], [10.0051, 0.9724, 9.0262], [9.0956, 3.4032, 9.8683], [11.8242, 0.4862, 6.5], [10.9146, 2.9171, 7.3421], [5.4573, -1.4586, 8.1842], [12.7337, 0.9724, 9.0262], [4.5478, -3.4033, 9.8683], [14.5529, 0.4862, 6.5], [6.3669, -3.8894, 7.3421], [8.186, -1.4586, 8.1842], [8.186, -5.8341, 9.0262], [7.2765, -3.4033, 9.8683], [9.0942, -0.9742, 10.6898], [9.1303, -5.3447, 11.5716], [10.9395, -2.9205, 12.42], [10.0436, -0.4917, 13.241], [10.0211, -4.8409, 14.0542], [9.0533, -2.4499, 14.8128], [11.8254, -0.9704, 10.6871], [2.7689, 1.463, 11.5587], [4.585, 3.9009, 12.4321], [12.7536, -0.4799, 13.2469], [3.6464, 1.9321, 14.1115], [11.7687, -2.4502, 14.8301], [2.7881, -0.0135, 15.5414], [14.559, -0.9711, 10.7201], [5.4954, 1.4662, 11.5603], [7.3205, 3.9048, 12.4304], [15.5047, -0.4708, 13.2951], [6.3533, 1.9352, 14.1107], [5.4095, 4.374, 14.793], [5.4297, -0.0402, 15.5469], [8.1839, 5.8358, 10.7035], [8.2212, 1.4712, 11.5725], [10.0414, 3.9138, 12.4097], [1.8232, -0.4645, 13.2809], [9.0886, 1.9662, 14.1205], [8.148, 4.3298, 14.7894], [8.1605, -0.0532, 15.5587], [3.6293, -0.9705, 10.6966], [10.944, 1.4728, 11.5726], [5.4961, -2.9112, 12.4121], [4.5872, -0.4889, 13.2307], [11.8142, 1.9545, 14.1036], [3.6032, -2.4195, 14.8099], [10.8863, -0.055, 15.5417], [6.3616, -0.9699, 10.6872], [13.6802, 1.4625, 11.5674], [8.2076, -2.9084, 12.412], [7.3113, -0.479, 13.2519], [7.2869, -4.8894, 14.0615], [6.307, -2.4504, 14.8249], [13.5428, -0.02, 15.5177]]}}}, {"form": 2, "energy, eV": {"r²SCAN": 1.16, "PBEsol": 1.15, "RPBE": 1.02}, "in r²SCAN": {"parts": [{"part": "Mo vacancy", "site's depth under the top": 0.7}]}}, {"form": 3, "energy, eV": {"r²SCAN": 1.9, "PBEsol": 1.9, "RPBE": 1.73}, "in r²SCAN": {"parts": [{"part": "Mo vacancy", "site's depth under the top": 1.4}]}}], "hops, with energies likewise": [{"hop": 1, "from form": 1, "to form": 1, "moves": ["Mo goes 2.89 Å, from Mo's site to Mo's site"], "saddle, eV": {"r²SCAN": 1.07, "PBEsol": 1.06, "RPBE": 0.99}, "r²SCAN Vineyard prefactor from form 1, THz": 24.0}, {"hop": 2, "from form": 1, "to form": 2, "moves": ["Mo goes 2.74 Å, from Mo's site to Mo's site"], "saddle, eV": {"r²SCAN": 1.8, "PBEsol": 1.74, "RPBE": 1.64}}, {"hop": 3, "from form": 3, "to form": 1, "moves": ["Mo goes 2.53 Å, from Mo's site to Mo's site"], "saddle, eV": {"r²SCAN": 2.14, "PBEsol": 2.11, "RPBE": 1.96}}, {"hop": 4, "from form": 2, "to form": 3, "moves": ["Mo goes 2.71 Å, from Mo's site to Mo's site"], "saddle, eV": {"r²SCAN": 2.72, "PBEsol": 2.63, "RPBE": 2.45}, "r²SCAN Vineyard prefactor from form 1, THz": 150.0}], "directions": {"along [-111]": {"the hops in one period of r²SCAN's route, each in some orientation and sense": [1], "limiting hop": {"r²SCAN": 1, "PBEsol": 1, "RPBE": 1}, "migration barrier, eV": {"r²SCAN": 1.07, "PBEsol": 1.06, "RPBE": 0.99, "spread": "0.08 eV, or 8% of their mean size"}, "activation energy, with its formation, eV": {"r²SCAN": 1.64, "PBEsol": 1.63, "RPBE": 1.49, "spread": "0.14 eV, or 9% of their mean size"}, "rates": {"r²SCAN unstable mode, i THz": 2.4, "r²SCAN Vineyard prefactor from form 1, in the fixed cell, THz": 24.0, "log10 of the passages over one such saddle each way, per second, over the number of defects in the lowest form": {"100 °C": {"r²SCAN": -1.1, "PBEsol": -1.0, "RPBE": 0.0, "spread": 1.1}, "300 °C": {"r²SCAN": 4.0, "PBEsol": 4.0, "RPBE": 4.7, "spread": 0.7}, "400 °C": {"r²SCAN": 5.4, "PBEsol": 5.4, "RPBE": 6.0, "spread": 0.6}}}, "log10 of the defect's own diffusion coefficient at 300 °C, in cm²/s": {"r²SCAN": -11.2, "PBEsol": -11.1, "RPBE": -10.5}, "log10 of δD, in cm³/s": {"100 °C": {"r²SCAN": -31.6, "PBEsol": -31.5, "RPBE": -29.7, "spread": 1.9}, "300 °C": {"r²SCAN": -23.9, "PBEsol": -23.8, "RPBE": -22.6, "spread": 1.3}, "400 °C": {"r²SCAN": -21.8, "PBEsol": -21.7, "RPBE": -20.7, "spread": 1.1}}, "limiting saddle, in r²SCAN": {"moving atoms": [{"element": "Mo", "off the straight line": 0.12, "neighbours": {"Mo": "1 at 2.36, 1 at 2.53, 1 at 2.59"}, "Bader charge": -0.1}], "structure": {"elements, in order": "Mo71", "positions": [[0.9096, 0.4862, 6.5], [9.0955, -3.8894, 7.3421], [10.9146, -1.4586, 8.1842], [1.8191, 0.9724, 9.0262], [10.0051, -3.4033, 9.8683], [3.6383, 0.4862, 6.5], [11.8242, -3.8894, 7.3421], [13.6433, -1.4586, 8.1842], [4.5478, 0.9724, 9.0262], [3.6383, 3.4032, 9.8683], [6.3669, 0.4862, 6.5], [5.4573, 2.9171, 7.3421], [7.2764, 5.3479, 8.1842], [7.2764, 0.9724, 9.0262], [6.3669, 3.4032, 9.8683], [9.0956, 0.4862, 6.5], [8.186, 2.9171, 7.3421], [2.7287, -1.4586, 8.1842], [10.0051, 0.9724, 9.0262], [9.0956, 3.4032, 9.8683], [11.8242, 0.4862, 6.5], [10.9146, 2.9171, 7.3421], [5.4573, -1.4586, 8.1842], [12.7337, 0.9724, 9.0262], [4.5478, -3.4033, 9.8683], [14.5529, 0.4862, 6.5], [6.3669, -3.8894, 7.3421], [8.186, -1.4586, 8.1842], [8.186, -5.8341, 9.0262], [7.2765, -3.4033, 9.8683], [9.0884, -0.9712, 10.6948], [9.1302, -5.3478, 11.5627], [10.9414, -2.8999, 12.4089], [10.0397, -0.4815, 13.2564], [10.0474, -4.8124, 14.0501], [9.024, -2.4095, 14.8436], [11.8247, -0.9701, 10.691], [2.7714, 1.49, 11.5443], [4.5782, 3.9062, 12.4344], [12.7635, -0.4852, 13.2565], [3.6506, 1.9334, 14.1197], [11.7749, -2.4345, 14.8141], [1.4496, -0.0735, 15.4288], [14.5602, -0.9693, 10.7275], [5.4892, 1.4732, 11.5631], [7.3176, 3.9046, 12.4324], [15.5063, -0.4739, 13.3416], [6.3267, 1.9437, 14.1108], [5.4128, 4.3531, 14.8374], [5.3611, -0.0344, 15.5087], [8.1723, 5.8275, 10.675], [8.2158, 1.4628, 11.5659], [10.0373, 3.8775, 12.4169], [1.846, -0.4936, 13.1414], [9.0875, 1.9144, 14.12], [8.1482, 4.2811, 14.8444], [8.1466, -0.0338, 15.5483], [3.6436, -0.9773, 10.6794], [10.9522, 1.4675, 11.5748], [5.4971, -2.9096, 12.4199], [4.5582, -0.4743, 13.2404], [11.819, 1.96, 14.1267], [3.5858, -2.4242, 14.7811], [10.9, -0.0551, 15.5726], [6.3569, -0.9706, 10.6924], [13.6857, 1.4666, 11.5914], [8.2115, -2.8992, 12.4175], [7.2946, -0.4766, 13.2532], [7.2908, -4.8784, 14.1037], [6.2912, -2.4284, 14.8113], [13.5586, -0.0425, 15.5268]]}}}, "across [-111]": {"the hops in one period of r²SCAN's route, each in some orientation and sense": [4, 3, 2], "limiting hop": {"r²SCAN": 4, "PBEsol": 4, "RPBE": 4}, "migration barrier, eV": {"r²SCAN": 2.72, "PBEsol": 2.63, "RPBE": 2.45, "spread": "0.27 eV, or 10% of their mean size"}, "activation energy, with its formation, eV": {"r²SCAN": 3.28, "PBEsol": 3.19, "RPBE": 2.95, "spread": "0.33 eV, or 10% of their mean size"}, "rates": {"r²SCAN unstable mode, i THz": 1.3, "r²SCAN Vineyard prefactor from form 1, in the fixed cell, THz": 150.0, "log10 of the passages over one such saddle each way, per second, over the number of defects in the lowest form": {"100 °C": {"r²SCAN": -22.5, "PBEsol": -21.4, "RPBE": -18.9, "spread": 3.6}, "300 °C": {"r²SCAN": -9.7, "PBEsol": -9.0, "RPBE": -7.4, "spread": 2.3}, "400 °C": {"r²SCAN": -6.2, "PBEsol": -5.5, "RPBE": -4.2, "spread": 2.0}}}, "log10 of the defect's own diffusion coefficient at 300 °C, in cm²/s": {"r²SCAN": -24.0, "PBEsol": -23.3, "RPBE": -21.7}, "log10 of δD, in cm³/s": {"100 °C": {"r²SCAN": -52.2, "PBEsol": -51.1, "RPBE": -47.8, "spread": 4.4}, "300 °C": {"r²SCAN": -36.8, "PBEsol": -36.0, "RPBE": -33.9, "spread": 2.9}, "400 °C": {"r²SCAN": -32.5, "PBEsol": -31.9, "RPBE": -30.0, "spread": 2.5}}, "limiting saddle, in r²SCAN": {"moving atoms": [{"element": "Mo", "off the straight line": 0.2, "neighbours": {"Mo": "1 at 2.53, 1 at 2.63, 1 at 2.67, 1 at 2.80, 1 at 3.14"}, "Bader charge": 0.05}], "structure": {"elements, in order": "Mo71", "positions": [[0.9096, 0.4862, 6.5], [9.0955, -3.8894, 7.3421], [10.9146, -1.4586, 8.1842], [1.8191, 0.9724, 9.0262], [10.0051, -3.4033, 9.8683], [3.6383, 0.4862, 6.5], [11.8242, -3.8894, 7.3421], [13.6433, -1.4586, 8.1842], [4.5478, 0.9724, 9.0262], [3.6383, 3.4032, 9.8683], [6.3669, 0.4862, 6.5], [5.4573, 2.9171, 7.3421], [7.2764, 5.3479, 8.1842], [7.2764, 0.9724, 9.0262], [6.3669, 3.4032, 9.8683], [9.0956, 0.4862, 6.5], [8.186, 2.9171, 7.3421], [2.7287, -1.4586, 8.1842], [10.0051, 0.9724, 9.0262], [9.0956, 3.4032, 9.8683], [11.8242, 0.4862, 6.5], [10.9146, 2.9171, 7.3421], [5.4573, -1.4586, 8.1842], [12.7337, 0.9724, 9.0262], [4.5478, -3.4033, 9.8683], [14.5529, 0.4862, 6.5], [6.3669, -3.8894, 7.3421], [8.186, -1.4586, 8.1842], [8.186, -5.8341, 9.0262], [7.2765, -3.4033, 9.8683], [9.0945, -0.9709, 10.6838], [9.1436, -5.3307, 11.5794], [10.94, -2.911, 12.4046], [10.0313, -0.5094, 13.2566], [9.4125, -3.6628, 14.6298], [16.351, 0.1231, 15.3998], [11.8217, -0.9789, 10.6867], [2.7592, 1.4644, 11.5557], [4.5791, 3.893, 12.4169], [12.7635, -0.4981, 13.2366], [3.6315, 1.978, 14.084], [11.7835, -2.4496, 14.8108], [2.6363, 0.0755, 15.5046], [14.5442, -0.9836, 10.6831], [5.5024, 1.4648, 11.5652], [7.3087, 3.9008, 12.4328], [15.4946, -0.4766, 13.1916], [6.3665, 1.9323, 14.1375], [5.4297, 4.4003, 14.8384], [5.4115, -0.0192, 15.5273], [8.1784, 5.8397, 10.6879], [8.2209, 1.4811, 11.5814], [10.0322, 3.9155, 12.4359], [1.8484, -0.435, 13.2454], [9.0757, 1.9487, 14.1411], [8.1105, 4.4045, 14.8388], [8.1764, -0.1554, 15.4663], [3.6318, -0.9755, 10.6912], [10.9454, 1.4623, 11.579], [5.4893, -2.9161, 12.4197], [4.5759, -0.4716, 13.2477], [11.7828, 1.9528, 14.1216], [3.5958, -2.4112, 14.8089], [10.8884, -0.0782, 15.5298], [6.3565, -0.9689, 10.6874], [13.6535, 1.4617, 11.5365], [8.2458, -2.9297, 12.3879], [7.3232, -0.5046, 13.2208], [7.2556, -4.8589, 14.0487], [6.374, -2.4648, 14.7772], [13.609, -0.0426, 15.534]]}}}}, "for reference, copper's vacancy on (111), calculated alike": {"migration barrier, eV": {"r²SCAN": 0.74, "PBEsol": 0.75, "RPBE": 0.63}, "activation energy, with its formation, eV": {"r²SCAN": 1.61, "PBEsol": 1.68, "RPBE": 1.35}}, "run_times": ["r²SCAN relaxation of the crystal, and its stresses in each functional, in the DFT code (1 atoms): 15 s on 16 vCPUs (AMD EPYC).", "r²SCAN relaxation of the clean face in the DFT code, 2 runs (12 to 16 atoms): 50 to 53 s each on 16 vCPUs (Intel Xeon).", "r²SCAN relaxation, 5 runs (71 to 144 atoms): 121 to 254 s each on 16 vCPUs (AMD EPYC, Intel Xeon).", "r²SCAN single point, with a search for lower electronic states, in the DFT code (72 atoms): 1,166 s on 16 vCPUs (AMD EPYC).", "PBEsol single point, with a search for lower electronic states, in the DFT code (72 atoms): 151 s on 16 vCPUs (AMD EPYC).", "RPBE single point, with a search for lower electronic states, in the DFT code (72 atoms): 233 s on 16 vCPUs (Intel Xeon).", "r²SCAN vibrations in the DFT code (72 atoms): 1,605 s on 16 vCPUs (AMD EPYC).", "search for forms and paths on a learned potential, 3 runs (71 to 143 atoms): 368 to 1,139 s each on 16 vCPUs (AMD EPYC, Intel Xeon).", "r²SCAN single points on proposed structures in the DFT code, 4 runs (71 atoms): 10 to 20 s each on one H100.", "r²SCAN climbing-image elastic band in the DFT code, 4 runs (71 atoms): 28 to 37 s each on one H100.", "r²SCAN single point, with a search for lower electronic states, in the DFT code, 8 runs (71 to 144 atoms): 48 to 321 s each on one H100.", "PBEsol single point, with a search for lower electronic states, in the DFT code, 15 runs (71 to 144 atoms): 14 to 35 s each on one H100.", "RPBE single point, with a search for lower electronic states, in the DFT code, 15 runs (71 to 144 atoms): 15 to 42 s each on one H100.", "r²SCAN vibrations, for some of the atoms, in the DFT code, 9 runs (71 atoms): 96 to 113 s each on one H100.", "r²SCAN single point, with a search for lower electronic states, in the DFT code, in which at least one calculation stopped for want of memory (144 atoms): 16,716 s on 16 vCPUs (Intel Xeon)."]}